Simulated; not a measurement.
{"formula": "MgIn2S4", "space_group": "Fd-3m", "property": "point defect", "of": {"defect": "S vacancy"}, "method": {"name": "r²SCAN supercell at one k-point, searched from several starting structures in PBEsol, corrected for its size, and set against HSE06's band edges", "program": "VASP 6.6.1, with our DFT code for the band edges and the permittivity, and pydefect 0.10.1 for the correction", "known_error": "Seven anion vacancies' levels were 0.6 eV from measured ones on average; formation energies were 0.5 eV off for Schottky and Frenkel pairs, nearly all in halides, and a like calculation of neutral oxygen vacancies was 0.8 eV off."}, "notes": ["Charges from +2 to 0 were calculated, in a supercell of 56 atoms whose images lie 10.8 Å apart. There, at one mean-value k-point, away from Γ, VASP relaxed seven defect structures with PBEsol, and then, with r²SCAN, the best at each charge that the defect held. A relaxation stops, often at its first step in the second functional, once it is predicted to gain under 4 meV more in the first or 8 meV in the second, and that gain is counted. One that runs out of steps may have up to 50 meV left. The size correction (after Kumagai and Oba) uses a static permittivity of 11.4.", "The remaining notes are on the crystal's structure and ground state.", "The gap in r²SCAN is typically 20 to 30% too narrow, by our tests."], "caution": "Some of these results are doubtful; see the notes after them.", "structure": {"origin_choice": 2, "cell": {"a": 10.8}, "sites": [["Mg", "8a", 0.125, 0.125, 0.125], ["In", "16d", 0.5, 0.5, 0.5], ["S", "32e", 0.257, 0.257, 0.257]], "relaxed_in": "r²SCAN", "starting_structure": "a calculated one from the Materials Project"}, "values": {"host_band_gap_eV": 2.75, "stable_charges": [2, 0], "further_charges_may_be_stable": true, "transition_levels": [{"charges": "+2/0", "above_valence_band_eV": 1.97, "below_conduction_band_eV": 0.78}], "formation_energy_with_fermi_level_at_valence_band_top_eV": {"+2": -1.87, "0": 2.06}, "formation_energy_with_fermi_level_in_mid_gap_eV": 0.88, "growth_for_these_energies": {"favours_the_defect": "most", "chemical_potentials_from_elements_at_0_K_eV": {"S": -1.16}, "in_equilibrium_with": ["solid MgS from the Materials Project", "solid InS from the Materials Project"]}, "opposite_growth": {"chemical_potentials_from_elements_at_0_K_eV": {"S": 0.0}, "in_equilibrium_with": ["elemental S"], "adds_to_formation_energy_eV": 1.16}}, "ground_state": {"method": "r²SCAN", "program": "our DFT code", "energy_above_hull_meV_per_atom": 0, "magnetic_order": "none"}, "notes_on_the_results": {"notes": ["Aligned by the mean electrostatic potential, HSE06's valence-band top lies 0.38 eV below r²SCAN's, and its conduction-band bottom 0.17 eV above r²SCAN's, whose gap is 2.20 eV with the supercell's settings. Unless it is said below, a deep level stays put while those edges move, so its depth changes by that edge's shift.", "The level (+2/0) takes more than one electron at once (negative U), and there the charge +1 lies 0.13 eV higher with its electron self-trapped (and its self-interaction taken out).", "At a charge of +2, one Mg atom nearby moves 1.5 Å away from the site, and then has 3 S at 2.44 Å. At a charge of 0, one In atom nearby moves 1.2 Å towards the site, and then has 4 S at 2.69 to 2.93 Å.", "The following capture's numbers are only for information, and aren't settled, since one of its two states is never stable. At a charge of +1 the defect can capture a hole from the valence-band top, which frees 2.10 eV. The atoms then move, by 5.7 amu^½ Å in mass-weighted distance, and give 0.88 eV to phonons, so the emission peaks at 1.22 eV. Of that relaxation, 0.15 eV is the correction for the cell's size, mostly for the ions' polarisation beyond it. The motion and its forces are only those within the cell. By the forces that set off that motion, the phonons' mean energy is 24 meV, and so the Huang–Rhys factor is 36. That makes the band 0.34 eV wide at half its height in the cold, and 0.52 eV at 300 K. The two states' parabolas cross 0.43 eV up, which is the classical barrier to capture without light. Any error in HSE06's gap passes into these energies. This capture is at the level (+2/+1), 2.10 eV above the valence-band top and 0.65 eV below the conduction-band bottom. That isn't among the levels above, since the state at a charge of +1 misses being stable by 0.13 eV where it comes nearest. In that state the electron traps itself. 44% of its orbital is on one In, with 42% in all on four S nearby. The In's 5 bonds to S, of 2.47 to 2.59 Å, lengthen by between 0.09 and 0.20 Å. The In moves 0.43 Å relative to those neighbours.", "No run was made at a negative charge, since the search stops where PBEsol shows no level of the defect's own for more electrons, so such a state isn't ruled out.", "With the Fermi level at the valence-band top, the formation energy is 0.23 eV at a charge of +1. By these runs that charge is never stable.", "With the Fermi level less than 0.93 eV above the valence-band top its energy is below zero, so it would form until it had pushed the Fermi level back.", "Only the nearest neighbours are listed, so longer bonds may be left out. HSE06 often makes so wide a gap too narrow, by a few tenths of an eV or, in the widest, by over 2 eV, so levels may lie further from one edge or both than is given, and one just inside the true gap may be missed. The edges' error also passes into the formation energies of charged states, and of those with a shallow or localised carrier.", "The remaining notes are on the crystal's structure and ground state.", "Only estimates put some other structures of this formula higher, so one may still be lower. They rest partly on a stored DFT result in our DFT code's r²SCAN+rVV10, shifted by a fit to the scale of our DFT code's r²SCAN, and partly on a structure that a learned potential relaxed, and DFT didn't."]}, "run_times": {"this_property": ["Our DFT code, r²SCAN single point (14 atoms, 3×3×3 k-mesh): 3 s on 4 vCPUs (Intel Xeon 6975P-C).", "Our DFT code, HSE06 single point with band energies (14 atoms, 3×3×3 k-mesh, bands at 1 k-point): 76 s on 16 vCPUs (AMD EPYC).", "Our DFT code, r²SCAN single point with band energies (14 atoms, 4×4×4 k-mesh, bands at 4 k-points): 6 s on 4 vCPUs (AMD EPYC).", "Our DFT code, r²SCAN DFPT Γ-point phonons, permittivity and Born charges with their ground state (14 atoms, 4×4×4 k-mesh, further k-points of its own for the field's response): 32 s on 16 vCPUs (AMD EPYC).", "pydefect, finite-size charge corrections, 9 runs: 2 to 4 s each on 4 vCPUs (AMD EPYC), summing to 22 s.", "Its runs, timed or not, include those on the perfect crystal, and any on an element, but not those behind its hull of competing phases."]}}